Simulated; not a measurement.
{"formula": "Ti2NbSb2", "space_group": "Cmc2_1", "property": "plasma frequency and Fermi velocity", "method": {"name": "r²SCAN", "program": "The DFT code and BoltzTraP2 26.3.1", "known_error": "In our tests on 28 metals, its plasma frequencies missed the measured ones by 13% in the median and were mostly too high, most of all in the magnets Fe and FeSn, at 1.7 and 2.6 times the measured."}, "notes": ["BoltzTraP2 interpolated the bands from 2896 irreducible k-points. The sums over the Fermi surface are at 300 K, without spin–orbit coupling, averaged over magnetic domains. The plasma frequency is Drude's, unscreened. All electrons are taken to have one mean free path λ, which isn't calculated. Correlations that make electrons heavier are left out.", "These are the figures of the magnetic order that is given, and can change much with that order."], "caution": "The crystal's structure or ground state is in some doubt; see the notes after the results.", "values": {"plasma_frequency_eV": 1.73, "rms_fermi_velocity_1e5_m_per_s": 1.72, "resistivity_times_mean_free_path_1e-16_ohm_m2": 30.9, "lowest_plasma_frequency_eV": 1.26, "highest_plasma_frequency_eV": 1.93, "resistivity_times_mean_free_path_along_best_axis_1e-16_ohm_m2": 25.7, "resistivity_times_mean_free_path_along_worst_axis_1e-16_ohm_m2": 49.4}, "structure": {"cell": {"a": 3.968, "b": 15.127, "c": 6.77}, "sites": [["Ti", "4a", 0, 0.0268, 0], ["Ti", "4a", 0, 0.1726, 0.3449], ["Nb", "4a", 0, 0.3662, 0.1613], ["Sb", "4a", 0, 0.2036, 0.9319], ["Sb", "4a", 0, 0.4518, 0.7783]], "relaxed_in": "r²SCAN", "starting_structure": "a calculated one from the Alexandria database"}, "ground_state": {"method": "r²SCAN", "program": "dft", "energy_above_hull_meV_per_atom": 91, "magnetic_order": "antiferromagnetic", "kind_of_order_is_decided_in_this_method": false}, "notes_on_the_results": {"notes": ["The plasma frequency is 1.93 eV along c, 1.92 along a and 1.26 along b, with a root mean square of 1.73. On their own k-mesh, these sums have 0.79 states per eV and atom at the Fermi level.", "The resistivity times λ is 25.7 × 10⁻¹⁶ Ω m² along a, 26.3 along c and 49.4 along b, with a harmonic mean of 30.9.", "The remaining notes are on the crystal's structure and ground state.", "The magnetic order is undecided, since the lowest states are too close to rank with confidence. Only some starts reach its moments, and DFT often gives such a metal moments that the real one lacks, so this one's may not be real."]}, "run_times": {"this_property": ["r²SCAN single point with band energies, 16 runs (20 atoms, 240 k-points, spin-polarised): from 93 s (bands at 63 k-points) to 5.7 min (bands at 482 k-points) on 16 vCPUs (AMD EPYC), summing to 68 min.", "BoltzTraP2, band interpolation and Boltzmann transport, 5 runs (20 atoms): from 4 s (20 bands, 63 irreducible k-points) to 50 s (22 bands, 2,896 irreducible k-points) on 4 vCPUs (AMD EPYC), summing to 72 s.", "Together these used 18 vCPU-hours."]}}